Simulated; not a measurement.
{"formula": "Zr2N2Se", "space_group": "P6_3/mmc", "property": "point defect", "of": {"defect": "As on Se's site"}, "method": {"name": "HSE06 supercell at one k-point, with the atoms held where r²SCAN left them after a search in PBEsol, and corrected for its size", "program": "VASP 6.6.1, with our DFT code for the band gap and the permittivities, and pydefect 0.10.1 for the correction"}, "notes": ["Charges from +1 to −1 were calculated, in a supercell of 70 atoms whose images lie 9.7 Å apart. There, at one mean-value k-point, away from Γ, VASP relaxed eight defect structures with PBEsol, and then, with r²SCAN, the best at each charge that the defect held. A relaxation stops, often at its first step in the second functional, once it is predicted to gain under 4 meV more in the first or 8 meV in the second, and that gain is counted. One that runs out of steps may have up to 50 meV left. The size correction (after Kumagai and Oba) uses a static permittivity of 21 to 28 by axis.", "Only the nearest neighbours are listed, so longer bonds may be left out."], "caution": "The crystal's structure or ground state is in some doubt; see the notes after the results.", "values": {"host_band_gap_eV": 1.16, "stable_charges": [0, -1], "transition_levels": [{"charges": "0/-1", "above_valence_band_eV": 0.44, "below_conduction_band_eV": 0.72}]}, "structure": {"cell": {"a": 3.653, "c": 13.259}, "sites": [["Zr", "4f", "1/3", "2/3", 0.0982], ["N", "4f", "1/3", "2/3", 0.5658], ["Se", "2b", 0, 0, 0.25]], "relaxed_in": "r²SCAN", "starting_structure": "a calculated one from the Materials Project"}, "ground_state": {"method": "r²SCAN", "program": "our DFT code", "energy_above_hull_meV_per_atom": 0, "magnetic_order": "none"}, "notes_on_the_results": {"notes": ["VASP then ran HSE06 on four of the defect's structures and on the perfect cell, with the atoms held. Those are the states that were stable in r²SCAN or might become so, and the hybrid hasn't tested any other charge. The valence-band top is the perfect cell's highest level, moved by r²SCAN's step from its k-point to the true top, and the gap of 1.2 eV is HSE06's by our DFT code.", "As the Fermi level rises through the gap, the defect's charge goes from 0 to −1. (0/−1) lies 0.44 eV above the valence-band top and 0.72 eV below the conduction-band bottom. No positive state was found to be stable in the gap (though the crossing (+1/0) lies only 0.05 eV inside the valence band).", "Counting from the valence-band top, the study from r²SCAN's energies, in the same gap, has (+1/0) at 0.03 eV; (0/−1) at 0.43 eV.", "At a charge of −1, it has 6 Zr at 2.87 Å and 6 N at 3.25 Å, where Se had 6 Zr at 2.92 Å and 6 N at 3.23 Å. At a charge of 0, with one unpaired electron and 40% of the atoms' spin on one As, it has 6 Zr at 2.84 to 2.96 Å and 6 N at 3.20 to 3.30 Å, where Se had 6 Zr at 2.92 Å and 6 N at 3.23 Å.", "The remaining notes are on the crystal's structure and ground state.", "Learned potentials relaxed some other structures of this formula and put them higher, and DFT didn't calculate them, so one may still be lower.", "At its size, the gap in r²SCAN is typically 20 to 40% too narrow, by our tests, and can be under half the real one."], "on_the_method": {"known_error": "Only two deep acceptors' levels were checked, which were 0.06 and 0.13 eV deeper than measured."}}, "run_times": {"this_property": ["Our DFT code, r²SCAN single point (10 atoms, 98 k-points): 6 s on 4 vCPUs (Intel Xeon Platinum 8488C).", "Our DFT code, HSE06 single point with band energies (10 atoms, 128 k-points, bands at 1 k-point): 42 s on 16 vCPUs (Intel Xeon).", "Our DFT code, r²SCAN single point with band energies (10 atoms, 192 k-points, bands at 4 k-points): 6 s on 4 vCPUs (Intel Xeon).", "Our DFT code, r²SCAN DFPT Γ-point phonons, permittivity and Born charges with their ground state (10 atoms, 128 k-points, further k-points of its own for the field's response): 19 s on 16 vCPUs (AMD EPYC).", "pydefect, finite-size charge corrections, 17 runs: 2 to 3 s each on 4 vCPUs (AMD EPYC), summing to 46 s.", "Its runs, timed or not, include those on the perfect crystal, and the semilocal search for the defect's structures."]}}